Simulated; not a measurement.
{"formula": "Fe2As", "space_group": "P4/nmm", "property": "the elastic constants, and the bulk, shear and Young's moduli, in a hybrid", "method": {"name": "small strains in a hybrid, starting from the crystal as relaxed in PBE0", "program": "dft", "run_in": "PBE0", "in_general": "The crystal is strained slightly along each independent direction, in the hybrid that relaxed it and its own magnetic order. Each cell's atoms are relaxed on a coarse k-mesh, and r²SCAN's change of stress on a fine one corrects for that, except in a magnetic or correlated insulator, or where a strain nearly closes r²SCAN's gap. The moduli are Hill's means at 0 K. The DFT code relaxes the crystal and each strained cell's atoms, and gives the stresses. Our own scripts combine them and fit the constants.", "caveats": ["Those differ slightly, which adds to the error of any difference between the runs, and can by itself fail a check."]}, "caution": "Some of these results are doubtful; see the notes after them.", "values": {"bulk_modulus_in_GPa": null, "shear_modulus_in_GPa": null, "Young's_modulus_in_GPa": null}, "structure": {"origin_choice": 2, "cell": {"a": 3.742, "c": 6.129}, "sites": [["Fe", "2a", 0.75, 0.25, 0], ["Fe", "2c", 0.25, 0.25, 0.3063], ["As", "2c", 0.25, 0.25, 0.7136]], "relaxed_in": "PBE0", "starting_structure": "a measured one from the Crystallography Open Database"}, "notes_on_the_results": {"notes": ["There are no reliable elastic constants in PBE0. A strained cell lies 11.6 meV per atom lower than it would if its stress were linear in the strain, so the stresses give no reliable elastic constants. That can happen where a strain lets an open shell's orbitals or spins settle into another state, or where the crystal is near an instability.", "A linear fit to the stresses all the same gives, in GPa, C₁₁ = −108, C₁₂ = 357, C₁₃ = 92.4, C₃₃ = 84.6, C₄₄ = 15.2, C₆₆ = 77.2 (atoms relaxed under strains of about 2%, x along a and y in the plane of a and b). By those the crystal would be mechanically unstable. These numbers may be far off, and don't count as results."]}, "run_times": {"this_calculation": ["r²SCAN relaxation in a fixed cell for the elastic constants, 5 runs (6 atoms, 3,564 k-points, spin-polarised): from 2.3 min (4 steps) to 11 min (7 steps) on 16 vCPUs (AMD EPYC), summing to 27 min.", "PBE0 relaxation in a fixed cell for the elastic constants, 5 runs (6 atoms, 128 k-points, spin-polarised): from 3.6 min (5 steps) to 43 min (10 steps) on 16 vCPUs (AMD EPYC), summing to 1.9 h.", "r²SCAN single point for the elastic constants, 9 runs (6 atoms, spin-polarised): from 5 s (128 k-points) to 10 s (216 k-points) on 4 vCPUs (AMD EPYC), summing to 70 s.", "r²SCAN single point for the elastic constants, 5 runs (6 atoms, 3,564 k-points, spin-polarised): 22 s to 2.7 min each on 16 vCPUs, summing to 5.7 min.", "PBE0 single point for the elastic constants, 4 runs (6 atoms, 216 k-points, spin-polarised): 1.8 to 5.5 min each on 16 vCPUs, summing to 13 min.", "Together these used 42 vCPU-hours."]}}